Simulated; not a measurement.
{"formula": "La2Co3CuGe4", "space_group": "P-4m2", "property": "magnetic moments under pressure", "method": {"name": "r²SCAN, from cells of slightly less and more volume with the shape and atoms relaxed, at 0 K", "program": "dft", "known_error": "In our tests of r²SCAN on three strongly magnetic metals, the net moment's fall with pressure was within 12% of the measured one in two of them, but three times too small in YFe₂, and in 29 crystals whose d ln m/d ln V was 1 or more, another meta-GGA found no magnetic order in half, and typically differed by a factor of two in the rest."}, "notes": ["The remaining notes are on the crystal's structure and ground state.", "r²SCAN puts the magnetic metals Cr, Fe and Co too low in energy beside many of their compounds, so one that has been made can seem unstable, most of all where that element is among its competing phases.", "r²SCAN can give a metal moments that are too large, or that the real one lacks, and can choose the wrong order."], "caution": "The crystal's structure or ground state is in some doubt; see the notes after the results.", "values": {"log_moment_slope_with_log_volume": 1.56, "hydrostatic_bulk_modulus_GPa": 103}, "structure": {"cell": {"a": 4.162, "c": 10.164}, "sites": [["La", "2g", 0, 0.5, 0.2452], ["Co", "1a", 0, 0, 0], ["Co", "1b", 0.5, 0.5, 0], ["Co", "1c", 0.5, 0.5, 0.5], ["Cu", "1d", 0, 0, 0.5], ["Ge", "2g", 0, 0.5, 0.6223], ["Ge", "2g", 0, 0.5, 0.8885]], "relaxed_in": "r²SCAN", "starting_structure": "a calculated one, made by putting other elements into a structure from the Materials Project or the Crystallography Open Database and relaxing it with the learned potential PET-OMat"}, "ground_state": {"method": "r²SCAN", "program": "dft", "energy_above_hull_meV_per_atom": 11, "magnetic_order": "antiferromagnetic"}, "notes_on_the_results": {"notes": ["With 2% less and more volume (steps of 0.02 in ln V), and the shape and atoms relaxed, in the same magnetic order, the pressure changes by +2.17 and −1.96 GPa, which is a bulk modulus of 103 GPa. Each 1% of volume changes a by 0.29% and c by 0.41%.", "The integral of the spin density's size, which is 0.47 μB per atom, changes by −3.17% when squeezed and by +3.08% when stretched, so d ln m/d ln V is 1.56.", "The remaining notes are on the crystal's structure and ground state.", "In its magnetic order, a distortion strains the crystal by up to 0.6%, which is averaged out in the structure that is given."]}, "run_times": {"this_property": ["r²SCAN relaxation in a fixed cell, 6 runs (20 atoms, 280 k-points, spin-polarised): from 76 s to 2.1 min (both of those: 3 steps) on 16 vCPUs (AMD EPYC), summing to 10 min."]}}